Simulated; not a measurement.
{"formula": "CsAgCaBr4", "space_group": "P2_1/m", "property": "band gap", "method": {"name": "HSE06, without phonons or spin–orbit coupling, but for the values that name the coupling", "program": "dft"}, "notes": ["Coordinates of k are in the reciprocal axes of the conventional cell."], "structure": {"cell": {"a": 7.032, "b": 7.395, "c": 9.031, "beta": 96.28}, "sites": [["Cs", "2e", 0.2069, 0.25, 0.0465], ["Ag", "2e", 0.3568, 0.25, 0.6692], ["Ca", "2e", 0.8226, 0.25, 0.5511], ["Br", "2e", 0.4494, 0.25, 0.3963], ["Br", "2e", 0.6752, 0.25, 0.8534], ["Br", "4f", 0.089, 0.51, 0.7002]], "relaxed_in": "r²SCAN+rVV10", "starting_structure": "a calculated one from the Alexandria database"}, "values": {"band_gap_eV": 4.41, "gap_type": "indirect", "valence_top_at": "zone-boundary point k = (0.5, 0, −0.5)", "conduction_bottom_at": "Γ", "least_direct_gap_eV": 4.47, "least_direct_gap_at": "Γ", "band_gap_with_spin_orbit_eV": 4.39}, "ground_state": {"method": "r²SCAN+rVV10", "program": "dft", "energy_above_hull_meV_per_atom": 60, "band_gap_eV": 3.62, "magnetic_order": "none"}, "notes_on_the_results": {"notes": ["The gap with spin–orbit coupling is HSE06's, less the 0.02 eV that the coupling takes from the gap in r²SCAN on this structure."], "on_the_method": {"known_error": "In our tests on ten ionic halides to which it gave 4 to 6 eV, HSE06 was 1.1 to 2.6 eV narrower than the measured band gap."}}, "run_times": {"this_property": ["HSE06 single point with band energies (14 atoms, 12 k-points, bands at 6 k-points): 10 s on 16 vCPUs (AMD EPYC).", "r²SCAN single point (14 atoms, 24 k-points): 12 s on 4 vCPUs (Intel Xeon).", "r²SCAN single point (14 atoms, 90 k-points): 8 s on 16 vCPUs (Intel Xeon).", "r²SCAN single point with band energies (14 atoms, 24 k-points, bands at 74 k-points): 13 s on 16 vCPUs (Intel Xeon).", "r²SCAN single point with band energies (14 atoms, 24 k-points, bands at 20 k-points): 10 s on 4 vCPUs (AMD EPYC).", "r²SCAN+SOC single point with band energies (14 atoms, 24 k-points, with a search for the band edges over many further k-points): 17 s on 16 vCPUs (Intel Xeon).", "Together these used 14 vCPU-minutes.", "Of these, the runs added for a study of the band edges with spin–orbit coupling (methods run: r²SCAN, r²SCAN+SOC) used 12 vCPU-minutes.", "A calculation may also rest on runs that weren't added for it."]}}